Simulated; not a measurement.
{"formula": "Cr3Ni2N", "space_group": "P4_132", "property": "orbital make-up of the electronic states", "method": {"name": "r²SCAN, with Löwdin's projections of the states", "program": "our DFT code", "known_error": "In our tests on 61 crystals, our DFT code and VASP agreed within 0.05 eV on a centre and 1 point on a share nine times in ten, but another choice of orbitals often changes a share by 10 to 60% of itself, and typically moves a centre by 0.1 eV, or by 0.3 for an early metal's d and 0.7 for a metal's p."}, "notes": ["Our DFT code projects the states on free atoms' orbitals, made orthogonal by Löwdin's method, and our own script averages over energy, so counts and shares are approximate.", "A shell's centre is the mean energy of the middle 80% of its filled states, over all its element's atoms, and its marks are the means around their 10% and 90% points. Its count includes its share of the bonds, so a formally empty shell has one too.", "What a shell has below the lowest energy that is counted, as in the 2s bands of N, O and F, is left out, so its count can be short.", "Energies are from the Fermi level, and states are counted down to −12 eV. A shell may have gaps between its marks, so its centre is a mean and needn't be a level. Weight in a distant band can pull a mark far out, and the centre too.", "Densities of states are of both spins, and are converged to about 5%, except beside narrow peaks and in dips. Those at the Fermi level are averaged over about 0.1 eV, so beside a steep edge they take in its tail.", "The rest of the states lies in shells that aren't named, such as most elements' outer s, or in no orbital, as between the atoms. Most metals' empty p shells aren't projected on, so their neighbours' counts and shares take in part of that weight.", "The remaining notes are on the crystal's structure and ground state.", "r²SCAN can give a metal moments that are too large, or that the real one lacks, and can choose the wrong order.", "r²SCAN puts the magnetic metals Cr, Fe and Co too low in energy beside many of their compounds, so this crystal's energy above the hull may be too high."], "caution": "The crystal's structure or ground state is in some doubt; see the notes after the results.", "structure": {"cell": {"a": 6.371}, "sites": [["Cr", "12d", 0.125, 0.2072, 0.4572], ["Ni", "8c", 0.07, 0.07, 0.07], ["N", "4a", 0.375, 0.375, 0.375]], "relaxed_in": "r²SCAN", "starting_structure": "a calculated one from the Alexandria database"}, "values": {"filled_shells": {"Cr 3d": {"electrons_per_atom": 4.9, "centre_eV": -2.45, "lower_mark_eV": -5.5, "upper_mark_eV": -0.6}, "Ni 3d": {"electrons_per_atom": 8.8, "centre_eV": -2.11, "lower_mark_eV": -3.5, "upper_mark_eV": -0.6}, "N 2p": {"electrons_per_atom": 4.2, "centre_eV": -5.87, "lower_mark_eV": -7.3, "upper_mark_eV": -2.6}}, "states_at_the_fermi_level_per_eV_per_atom": 0.66, "mean_states_per_eV_per_atom_in_ranges_from_the_fermi_level": {"−1.5 to 0 eV": 1.26, "−0.3 to 0 eV": 0.76, "0 to 0.3 eV": 0.65, "0 to 1.5 eV": 0.73}, "shares_at_the_fermi_level_percent": {"Cr 3d": 48, "Ni 3d": 40, "N 2p": 2, "the rest": 9}, "states_at_the_fermi_level_per_eV_per_atom_of_its_element": {"Cr 3d": 0.64, "Ni 3d": 0.8, "N 2p": 0.095}}, "ground_state": {"method": "r²SCAN", "program": "our DFT code", "energy_above_hull_meV_per_atom": 67, "magnetic_order": "antiferromagnetic"}, "notes_on_the_results": {"notes": ["Within 1.5 eV of the Fermi level the density of states, per eV and atom and averaged over about 0.1 eV, is highest (1.57) at −1.35 eV. Within 1.5 eV of the Fermi level it is lowest (0.62) at +0.35 eV.", "The remaining notes are on the crystal's structure and ground state.", "A non-collinear magnetic order, of which none was calculated, is likely to be lower.", "In its magnetic order, a distortion shifts atoms by up to 0.07 Å, which is averaged out in the structure that is given."]}, "run_times": {"this_property": ["Our DFT code, r²SCAN single point with density of states (48 atoms, 96 k-points, 704-point k-mesh for the density of states, spin-polarised): 45 min on 16 vCPUs (Intel Xeon)."]}}